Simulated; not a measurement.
{"formula": "LiPb2OsO6", "space_group": "I4/m", "property": "orbital make-up of the electronic states", "method": {"name": "r²SCAN, with Löwdin's projections of the states", "program": "our DFT code", "known_error": "In our tests on 61 crystals, our DFT code and VASP agreed within 0.05 eV on a centre and 1 point on a share nine times in ten, but another choice of orbitals often changes a share by 10 to 60% of itself, and typically moves a centre by 0.1 eV, or by 0.3 for an early metal's d and 0.7 for a metal's p."}, "notes": ["Our DFT code projects the states on free atoms' orbitals, made orthogonal by Löwdin's method, and our own script averages over energy, so counts and shares are approximate.", "A shell's centre is the mean energy of the middle 80% of its filled states, over all its element's atoms, and its marks are the means around their 10% and 90% points. Its count includes its share of the bonds, so a formally empty shell has one too.", "What a shell has below the lowest energy that is counted, as in the 2s bands of N, O and F, is left out, so its count can be short.", "Energies are from the Fermi level, and states are counted down to −12 eV, or −17 for Pb 6s. A shell may have gaps between its marks, so its centre is a mean and needn't be a level. Weight in a distant band can pull a mark far out, and the centre too.", "Densities of states are of both spins, and are converged to about 5%, except beside narrow peaks and in dips. Those at the Fermi level are averaged over about 0.1 eV, so beside a steep edge they take in its tail.", "The rest of the states lies in shells that aren't named, such as most elements' outer s, or in no orbital, as between the atoms. Most metals' empty p shells aren't projected on, so their neighbours' counts and shares take in part of that weight.", "These states are calculated without spin–orbit coupling, which would split Os 5d and Pb 6p.", "The remaining notes are on the crystal's structure and ground state.", "Without a U, r²SCAN can turn an insulating oxide or halide with moments into a metal.", "The magnetic orders were compared without spin–orbit coupling, which is strong on Os, and can change which is lowest.", "r²SCAN can give a metal moments that are too large, or that the real one lacks, and can choose the wrong order."], "structure": {"cell": {"a": 5.477, "c": 8.259}, "sites": [["Li", "2a", 0, 0, 0], ["Pb", "4d", 0, 0.5, 0.25], ["Os", "2b", 0, 0, 0.5], ["O", "4e", 0, 0, 0.2686], ["O", "8h", 0.2081, 0.3213, 0]], "relaxed_in": "r²SCAN", "starting_structure": "a calculated one, made by putting other elements into a structure from the Materials Project or the Crystallography Open Database and relaxing it with the learned potential PET-OMat"}, "values": {"filled_shells": {"Pb 6s": {"electrons_per_atom": 1.8, "centre_eV": -6.69, "lower_mark_eV": -8.9, "upper_mark_eV": -1.9}, "Pb 6p": {"electrons_per_atom": 0.9, "centre_eV": -4.42, "lower_mark_eV": -7.2, "upper_mark_eV": -1.5}, "Os 5d": {"electrons_per_atom": 4.9, "centre_eV": -6.02, "lower_mark_eV": -7.9, "upper_mark_eV": -1.4}, "O 2p": {"electrons_per_atom": 4.9, "centre_eV": -3.81, "lower_mark_eV": -7.1, "upper_mark_eV": -1.9}}, "states_at_the_fermi_level_per_eV_per_atom": 0.21, "mean_states_per_eV_per_atom_in_ranges_from_the_fermi_level": {"−1.5 to 0 eV": 0.13, "−0.3 to 0 eV": 0.23, "0 to 0.3 eV": 0.29, "0 to 1.5 eV": 0.33}, "shares_at_the_fermi_level_percent": {"Os 5d": 46, "O 2p": 39, "Pb 6p": 10, "Pb 6s": 2, "the rest": 2}, "states_at_the_fermi_level_per_eV_per_atom_of_its_element": {"Pb 6s": 0.024, "Pb 6p": 0.11, "Os 5d": 0.97, "O 2p": 0.14}}, "ground_state": {"method": "r²SCAN", "program": "our DFT code", "energy_above_hull_meV_per_atom": 0, "magnetic_order": "antiferromagnetic"}, "notes_on_the_results": {"notes": ["Within 1.5 eV of the Fermi level the density of states, per eV and atom and averaged over about 0.1 eV, is highest (0.56) at +0.45 eV. It stays above half of that from +0.18 to +1.13 eV. Within 1.5 eV of the Fermi level it is lowest (0.000) at the upper end of that range."]}, "run_times": {"this_property": ["Our DFT code, r²SCAN single point with density of states (20 atoms, 245 k-points, 1,152-point k-mesh for the density of states, spin-polarised): 54 s on 16 vCPUs (Intel Xeon)."]}}